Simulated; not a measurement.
{"formula": "Cu2CdSiS4", "space_group": "I-42m", "property": "refractive index and optical absorption", "method": {"name": "r²SCAN by independent particles, moved to HSE06's gap, without excitons, local fields, phonons or spin–orbit coupling", "program": "dft", "known_error": "In our tests on 54 crystals with direct gaps over 1.2 eV, it missed the refractive index measured below the gap by 3% on average, while Abbe numbers were about a quarter too high, and absorption near the edge was often only half the measured."}, "notes": ["The onsets share the error of HSE06's gap. In our tests on 80 compounds of Cu or Ag, HSE06 missed the measured gap by 0.35 eV on average, and was usually too narrow.", "The remaining notes are on the crystal's structure and ground state.", "r²SCAN puts Cu's and Ag's filled d levels too high, so such a compound's gap is typically 0.6 to 1.1 eV too narrow, and can close."], "values": {"refractive_index_at_long_wavelengths": 2.49, "electronic_permittivity": 6.22, "refractive_index_at_589_nm": 2.66, "refractive_index_at_589_nm_by_polarisation": {"across c": 2.65, "along c": 2.67}, "birefringence_at_long_wavelengths": 0.011, "birefringence_at_589_nm": 0.018, "abbe_number": null, "onset_of_direct_absorption_at_1_per_μm_eV": 2.4, "onset_above_band_gap_eV": 0.09, "onset_of_direct_absorption_at_10_per_μm_eV": 3.58, "direct_absorption_at_589_nm_per_μm": 0, "efficiency_of_an_ideal_solar_cell_0.5_μm_thick_by_direct_absorption_percent": 13.8}, "structure": {"cell": {"a": 5.457, "c": 10.252}, "sites": [["Cu", "4d", 0, 0.5, 0.25], ["Cd", "2a", 0, 0, 0], ["Si", "2b", 0, 0, 0.5], ["S", "8i", 0.2186, 0.2186, 0.3705]], "relaxed_in": "r²SCAN", "starting_structure": "a calculated one from the Alexandria database"}, "ground_state": {"method": "r²SCAN", "program": "dft", "energy_above_hull_meV_per_atom": 0, "magnetic_order": "none"}, "notes_on_the_results": {"notes": ["Every transition is moved up by 0.91 eV, which makes the least direct gap 2.31 eV, as in HSE06. That is also its band gap.", "The transition across r²SCAN's least direct gap, at Γ, is allowed: its Kane energy 2|p|²/m is 1.71 eV, as a mean over polarisations (2.6 across c and 0.00 along c). That is summed over the 2 transitions within about 0.03 eV of the lowest. Another strong transition lies only 0.13 eV higher, and isn't counted.", "Some polarisation reaches 1 per μm at 2.35 eV, and at 2.46 eV all of them do, a spread of 0.11 eV. By axis, it is first reached at 2.35 eV across c and 2.46 eV along c.", "Up to 9 eV, the mean ε₂, smoothed, has peaks of 8.6 at 5.1 eV, 8.6 at 6.4 eV and 7.8 at 8.1 eV.", "The mean index rises by 0.1558 from 656 to 486 nm, for an Abbe number of 10.7, which doesn't count, since the crystal absorbs at or near those wavelengths.", "Sunlight (AM1.5G) offers 8.8 mA/cm² above the band gap of 2.31 eV, of which a film 500 nm thick on a mirror, with no reflection at its front, absorbs 7.5. With only the radiative loss of a perfect absorber with that gap, a film's efficiency would be 13.8%."]}, "run_times": {"this_property": ["HSE06 single point with band energies (8 atoms, 5×5×5 k-mesh, bands at 3 k-points): 23 s on 16 vCPUs (AMD EPYC).", "r²SCAN single point with independent-particle optics, 2 runs (8 atoms, 5×5×5 k-mesh): 11 s (1 k-point for the optics, 12 empty bands) and 72 s (31 empty bands) on 4 vCPUs (AMD EPYC).", "Together these used 12 vCPU-minutes."]}}